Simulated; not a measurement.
{"formula": "Ag3PO4", "space_group": "P-43n", "property": "relaxed structure and ground state", "method": {"name": "r²SCAN+D3", "program": "dft", "in_general": "The crystal is relaxed with density functional theory in a plane-wave PAW code, using r²SCAN+D3, with spin. That is r²SCAN, a meta-GGA functional, with the D3(BJ) correction for dispersion forces. DFT starts from a learned potential's guess (PET-MAD or PET-OMat) where that lies near the starting structure, and from the starting structure too where the guess goes far. A few collinear magnetic orders are tried wherever a moment survives, and the relaxation keeps the starting symmetry unless such an order lowers it. All this is at 0 K, for perfectly ordered crystals, without zero-point energy, spin–orbit coupling or a Hubbard U. D3 adds an attraction between pairs of atoms, whose strength goes by their elements and their numbers of neighbours. It is used with Becke–Johnson damping and without its three-body term. D4 has one, but its pair terms differ too, since they depend on charges and have other fitted numbers. In the binding between layers, chains or molecules, that difference outweighed the triples in about half of 38 crystals that we compared. For some elements the pairs' strength can change abruptly with the number of neighbours, which put steps of up to 75 meV per atom in the energies of their measured crystals as we scaled the cells. Such steps turned up with Cr, Mn, Fe, Co, Ni, Ge, Mo, Tc, Ru, Pd, In, Sn, W, Re, Tl and Pb, though seldom with some of them."}, "values": {"volume_Å3_per_atom": 13.41, "density_g_per_cm3": 6.48, "formation_energy_eV_per_atom": -1.225, "band_gap_eV": 0.6, "least_direct_gap_eV": 0.73, "magnetic_order": "none"}, "structure": {"cell": {"a": 5.986}, "sites": [["Ag", "6c", 0.25, 0.5, 0], ["P", "2a", 0, 0, 0], ["O", "8e", 0.1494, 0.1494, 0.1494]], "relaxed_in": "r²SCAN+D3", "starting_structure": "a measured one from the Crystallography Open Database", "before_relaxation": {"space_group": "P-43n", "cell": {"a": 6.026}, "sites": [["Ag", "6c", 0.25, 0.5, 0], ["P", "2a", 0, 0, 0], ["O", "8e", 0.1486, 0.1486, 0.1486]]}}, "measured": ["Measured at an unlisted temperature: a = 6.026 Å (Masse et al., Zeitschrift für Kristallographie 144, 76, 1976; COD 1007043). The relaxed volume is 2.0% smaller. In the measured cell, the relaxed fractional coordinates put every atom within 0.01 Å of its measured place."], "notes_on_the_results": {"notes": ["Relaxed Ag₃PO₄: space group P-43n, 16 atoms in the primitive cell, 13.41 Å³ per atom, 6.48 g/cm³", "Neighbours: Ag has 4 O at 2.36 Å and 2 Ag at 2.99 Å [AgO₄, with angles of 94 and 150°]. P has 4 O at 1.55 Å. O has 1 P at 1.55 Å and 3 Ag at 2.36 Å.", "Formation energy: −1.225 eV per atom, from fcc Ag (space group Fm-3m), black P (space group Cmce; measured enthalpies usually start from red P or else from white P, which lies higher) and O₂ molecules.", "Magnetism: no moments. No lower state came from starting with parallel or opposed spins.", "Band gap (r²SCAN+D3): 0.60 eV, indirect, from M to Γ. The least direct gap is 0.73 eV, at Γ."]}, "run_times": {"this_calculation": ["r²SCAN+D3 single point, 4 runs (16 atoms): from 7 s (54 k-points, light settings) to 19 s (256 k-points) on 4 vCPUs (Intel Xeon), summing to 55 s.", "r²SCAN+D3 relaxation (16 atoms, 5×5×5 k-mesh, 6 steps): 22 s on 4 vCPUs (Intel Xeon).", "r²SCAN+D3 single point with band energies, 4 runs (16 atoms, 108 k-points): from 13 s (bands at 12 k-points) to 30 s (bands at 51 k-points) on 4 vCPUs (Intel Xeon), summing to 88 s.", "s-dftd3, D3 dispersion energies at several volumes (16 atoms): 1 s on 4 vCPUs (AMD EPYC).", "Together these used 11 vCPU-minutes."]}}